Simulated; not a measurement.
{"formula": "Na6WO6", "space_group": "R-3", "property": "band gap", "method": {"name": "HSE06, without phonons or spin–orbit coupling, but for the values that name the coupling", "program": "dft"}, "notes": ["The change that spin–orbit coupling makes to the gap is from HSE06 made self-consistent with it.", "Coordinates of k are in the reciprocal axes of the conventional cell."], "values": {"band_gap_eV": 4.49, "gap_type": "indirect, but nearly direct", "valence_top_at": "zone-boundary point k = (0.5, 0, 0.5)", "conduction_bottom_at": "zone-boundary point k = (0.5, 0.5, 0)", "least_direct_gap_eV": 4.51, "least_direct_gap_at": "zone-boundary point k = (0.5, 0.5, 0)", "band_gap_with_spin_orbit_eV": 4.47, "least_direct_gap_with_spin_orbit_eV": 4.48}, "structure": {"cell": {"a": 8.847, "c": 7.362}, "sites": [["Na", "18f", 0.046, 0.2613, 0.6696], ["W", "3a", 0, 0, 0], ["O", "18f", 0.045, 0.1975, 0.154]], "relaxed_in": "r²SCAN", "starting_structure": "a calculated one, made by putting other elements into a structure from the Materials Project or the Crystallography Open Database and relaxing it with the learned potential PET-OMat"}, "ground_state": {"method": "r²SCAN", "program": "dft", "energy_above_hull_meV_per_atom": 5, "band_gap_eV": 3.42, "band_gap_with_spin_orbit_eV": 3.39, "magnetic_order": "none"}, "notes_on_the_results": {"on_the_method": {"known_error": "In our tests on 35 oxides of early transition metals to which it gave over 4 eV, HSE06's gap was always wider than the measured one, mostly an edge of absorption, by 1.0 eV on average."}}, "run_times": {"this_property": ["HSE06 single point with band energies, 2 runs (13 atoms, bands at 2 k-points): 12 s (3×3×3 k-mesh) and 15 s (54 k-points) on 16 vCPUs (Intel Xeon).", "HSE06+SOC single point with band energies (13 atoms, 3×3×3 k-mesh, bands at 2 k-points): 1.7 min on 16 vCPUs (Intel Xeon).", "Together these used 34 vCPU-minutes."]}}